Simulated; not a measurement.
{"compound": "C17H45GeN3Si4", "formula": "C17H45GeN3Si4", "g_per_mol": 476.5, "smiles": "CC(C)(C)C1=[N+]([Si](C)(C)C)[Ge-]([N]([Si](C)(C)C)[Si](C)(C)C)[N]1[Si](C)(C)C", "crystal": "The start is a measured structure (at 203 K, Stephen R. Foley et al., 2000, doi:10.1021/ic991004b; COD 4300160). As it's used here, it's in P2_1/c and is made of molecules, with 4 C17H45GeN3Si4 in a primitive cell.", "method": "Plane-wave PAW DFT in VASP 6.6.1, at 520 eV, without spin–orbit coupling. rev-vdW-DF2 relaxed the crystal, with its cell and in its starting symmetry unless a mode at Γ proved clearly unstable, and the free molecule. r²SCAN-D4, r²SCAN+rVV10 and, in all but the dearest crystals, PBE0-D4 are single points on those structures. The compound is taken to stay this crystal and to evaporate whole: melting, other crystal forms, the loss of a ligand and decomposition weren't calculated, so a value doesn't show that it can be sublimed. Each molecule is in a cube that keeps it over 9 Å from its images, with a dipole correction. The crystal's k-mesh is 2×1×1 for its energies, in a primitive cell of 10.1×14.6×19.4 Å, and repeats over at least 10.5 Å for its relaxation. PBE0's exact exchange is cut off at 7 Å in both phases. No larger or smaller molecule was tried in the vapour. Its vibrations weren't calculated, so it has no vapour pressure, and the crystal's stability is untested.", "known_errors": ["In a check against measurements, rev-vdW-DF2 met our marks for enthalpies and temperatures, but missed our mark for changes between like compounds. They're mostly halides, carbonyls, cyclopentadienyls and β-diketonates, with no amide or alkoxide. Some vibrations, single points and gases' shapes were redone after its first scores.", "On 69 measured crystals the enthalpy's mean error was 13% in rev-vdW-DF2, 13% in r²SCAN-D4, 19% in r²SCAN+rVV10 and 11% in PBE0-D4, with biases of +8%, +3%, +17% and +3%. Part of that is the measurements', as two of one compound differ by 13% on average, in the 39 that have several. In rev-vdW-DF2 the change between 92 like pairs was off by 14 kJ/mol (81% of its mean size), with the right sign in 40 of the 53 changes of 10 kJ/mol or more.", "On 29, the kelvins at which a measured pressure is reached were off by 8%, 12%, 8% and 12%, in that order of methods, and the pressures by a mean 1.0, 1.6, 1.0 and 1.7 powers of ten. For the 16 metal-organics, hypothetical packings included, log10 of the calculated pressure over the measured one averaged +1.2, +1.9, +0.1 and +2.4, and 9 M(acac)3's entropies of sublimation were 12 to 20% too high, which r²SCAN+rVV10's high enthalpies offset.", "Hypothetical packings were off by 24% in 25 enthalpies and 15% in 6 temperatures, in rev-vdW-DF2. The worst temperature, ZrBr4's, was off by -44%.", "A second DFT program, our DFT code, repeated 44 early crystals' static energies on the same structures. It differed by a mean 1.5% in r²SCAN+rVV10, but was always lower in rev-vdW-DF2: by 4 to 7% for compounds with carbon, and by up to 18% for halides.", "In small crystals, 680 eV (six tested) or finer grids (five) moved the static energies by 0.6% at most. Another 3 Å on the least vacuum and the mesh's least repeat (eleven) moved them by up to 0.3%, or 2% in SbI3. A larger cell for the vibrations moved six crystals' entropies by up to 1.6%, and their lowest optical modes by up to 7%, but in 39 whose first cell had forces of over 0.04 eV/Å it moved the entropy by up to 6%, and in 17 of those a low mode by 10 to 58%. ", "For a random 30 early molecules of over 35 atoms, a longer search of the gas's shapes, from another seed, gained at most 0.6 kJ/mol (0.3% of the static energy). "], "spin": {"net_unpaired_electrons": "0", "about": "No other spin of the crystal's own molecule was calculated."}, "sublimation": [{"change": "C17H45GeN3Si4, crystal → C17H45GeN3Si4, gas", "static_energy_kJ_per_mol": {"rev-vdW-DF2": 135.1, "r²SCAN-D4": 116.3, "r²SCAN+rVV10": 132.5, "PBE0-D4": 115.8, "range": "19.3 kJ/mol, 15% of their mean size"}, "enthalpy_at_298_K_kJ_per_mol_guessed_as_2RT_less": {"rev-vdW-DF2": 130.2, "r²SCAN-D4": 111.4, "r²SCAN+rVV10": 127.6, "PBE0-D4": 110.8, "range": "19.4 kJ/mol, 16% of their mean size"}}], "parts_of_the_first_static_energy_kJ_per_mol": {"parting_the_rigid_molecules_in_rev-vdW-DF2": 140.6, "their_relaxing_in_the_gas_in_rev-vdW-DF2": -5.5, "the_D4_term_of_r²SCAN-D4": 88.5, "the_D4_term_of_PBE0-D4": 136.9}, "in_rev-vdW-DF2": {"mean_bonds_Å": {"measured": {"Ge–N": 1.996, "Si–N": 1.744, "Si–C": 1.864}, "relaxed_crystal": {"Ge–N": 2.024, "Si–N": 1.756, "Si–C": 1.885}, "gas": {"Ge–N": 2.028, "Si–N": 1.755, "Si–C": 1.885}}, "crystal": {"density_g_per_cm3": 1.199, "short_contacts_between_molecules_Å": {"Ge···H": 2.99, "H···H": 2.21, "C···H": 2.85}, "space_group": "P2_1/c", "hall_symbol": "-P 2ybc", "cell_Å_and_degrees": [14.599, 10.051, 19.479, 90.0, 112.489, 90.0], "fractional_sites": "Ge 0.8162 0.4320 0.7331; Si 0.9181 0.6221 0.6402; Si 0.6931 0.1610 0.6469; Si 0.6013 0.5885 0.6630; Si 0.7355 0.6044 0.8268; N 0.8379 0.4911 0.6385; N 0.7471 0.3143 0.6402; N 0.7130 0.5487 0.7363; C 0.7954 0.3789 0.6037; C 0.9037 0.2482 0.5562; C 0.7184 0.2395 0.4871; C 0.8092 0.4454 0.4834; C 0.8061 0.3280 0.5329; C 0.9408 0.7081 0.7309; C 0.8667 0.7492 0.5638; C 0.0409 0.5656 0.6403; C 0.6769 0.1693 0.7383; C 0.5676 0.1310 0.5720; C 0.7771 0.0164 0.6511; C 0.5562 0.7602 0.6747; C 0.6092 0.5926 0.5688; C 0.4987 0.4694 0.6578; C 0.6268 0.5719 0.8542; C 0.7652 0.7876 0.8392; C 0.8454 0.5163 0.8978; H 0.9007 0.1584 0.5877; H 0.9674 0.3086 0.5910; H 0.9165 0.2164 0.5064; H 0.7231 0.2166 0.4333; H 0.6472 0.2902 0.4761; H 0.7180 0.1442 0.5145; H 0.7462 0.5135 0.4735; H 0.8052 0.4079 0.4292; H 0.8782 0.5027 0.5076; H 0.8710 0.7459 0.7328; H 0.9914 0.7931 0.7374; H 0.9751 0.6415 0.7790; H 0.7872 0.7694 0.5489; H 0.8777 0.7211 0.5130; H 0.9074 0.8431 0.5842; H 0.0361 0.5219 0.5873; H 0.0773 0.4927 0.6846; H 0.0895 0.6539 0.6510; H 0.6354 0.2586 0.7425; H 0.7486 0.1693 0.7859; H 0.6353 0.0812 0.7441; H 0.5702 0.1041 0.5181; H 0.5182 0.2176 0.5634; H 0.5327 0.0475 0.5897; H 0.7784 0.9906 0.5965; H 0.7521 0.9271 0.6721; H 0.8539 0.0373 0.6892; H 0.6085 0.8382 0.6731; H 0.5427 0.7730 0.7262; H 0.4853 0.7786 0.6278; H 0.6662 0.6626 0.5669; H 0.5368 0.6268 0.5284; H 0.6241 0.4944 0.5505; H 0.4869 0.4674 0.7104; H 0.5141 0.3669 0.6453; H 0.4283 0.5003 0.6134; H 0.5599 0.6281 0.8205; H 0.6463 0.6017 0.9127; H 0.6070 0.4654 0.8494; H 0.8367 0.8087 0.8346; H 0.7715 0.8190 0.8951; H 0.7084 0.8506 0.7988; H 0.8503 0.5467 0.9536; H 0.9163 0.5423 0.8934; H 0.8382 0.4071 0.8942"}, "gas": {"C17H45GeN3Si4": {"search": "The learned potential OrbMol-v2 relaxed 40 shaken starts, with any groups turned, and no other isomer tried. DFT relaxed the shape that it has in the crystal's start, and the potential's lowest. They ended within 0.3 kJ/mol.", "dipole_D": 3.15, "structure_Å": "Ge 0.324 -0.337 -1.075; Si -2.998 0.124 -0.959; Si 1.680 -2.255 1.308; Si 0.808 2.168 1.048; Si 1.882 2.197 -1.792; N -1.551 -0.493 -0.188; N 0.269 -1.416 0.695; N 0.972 1.392 -0.517; C -1.072 -1.370 0.703; C -2.230 -3.560 0.711; C -1.261 -2.691 2.862; C -3.279 -1.615 1.925; C -1.955 -2.295 1.553; C -2.368 1.143 -2.404; C -3.980 1.306 0.129; C -4.114 -1.220 -1.668; C 3.109 -1.583 0.287; C 2.035 -1.873 3.119; C 1.633 -4.116 1.014; C 0.380 3.999 0.846; C -0.544 1.476 2.164; C 2.402 2.044 2.057; C 3.430 3.056 -1.135; C 0.848 3.480 -2.711; C 2.503 0.974 -3.089; H -1.293 -4.076 0.455; H -2.752 -3.309 -0.224; H -2.863 -4.258 1.283; H -1.952 -3.298 3.468; H -0.981 -1.804 3.453; H -0.363 -3.296 2.692; H -3.103 -0.675 2.470; H -3.860 -2.286 2.578; H -3.900 -1.400 1.048; H -1.704 1.950 -2.055; H -3.217 1.610 -2.931; H -1.811 0.539 -3.138; H -3.351 2.154 0.445; H -4.411 0.848 1.029; H -4.811 1.720 -0.468; H -4.647 -1.821 -0.916; H -3.530 -1.908 -2.300; H -4.876 -0.747 -2.310; H 3.180 -0.486 0.351; H 3.013 -1.853 -0.777; H 4.058 -2.007 0.654; H 1.461 -2.496 3.819; H 1.825 -0.818 3.353; H 3.106 -2.047 3.318; H 0.895 -4.658 1.623; H 2.625 -4.543 1.242; H 1.419 -4.329 -0.046; H -0.588 4.120 0.333; H 1.132 4.570 0.282; H 0.290 4.465 1.842; H -1.537 1.480 1.697; H -0.585 2.125 3.056; H -0.325 0.454 2.505; H 3.236 2.598 1.605; H 2.722 0.997 2.173; H 2.237 2.453 3.069; H 3.222 3.863 -0.417; H 3.969 3.504 -1.987; H 4.111 2.338 -0.651; H 0.017 3.001 -3.254; H 1.469 4.007 -3.455; H 0.417 4.236 -2.037; H 3.144 1.529 -3.796; H 1.696 0.504 -3.670; H 3.112 0.169 -2.648"}}}, "run_times": ["r²SCAN single point on a molecule, to choose its spin, in VASP (70 atoms): 56 s on 32 vCPUs (Intel Xeon).", "rev-vdW-DF2 relaxation of a crystal and its cell in VASP (280 atoms): 2,396 s on 32 vCPUs (AMD EPYC).", "single points on a crystal, up to r²SCAN+rVV10, in VASP (280 atoms): 926 s on 32 vCPUs (AMD EPYC).", "single points on a crystal, up to PBE0, in VASP (280 atoms): 3,203 s on 32 vCPUs (AMD EPYC).", "rev-vdW-DF2 single point on a molecule in its crystal's shape, in VASP (70 atoms): 149 s on 32 vCPUs (AMD EPYC).", "a search of a molecule's shapes, with the learned potential OrbMol-v2 (70 atoms): 165 s on 8 vCPUs (Intel Xeon).", "rev-vdW-DF2 relaxation of a molecule in VASP, 2 runs (70 atoms): 683 to 780 s each on 32 vCPUs (Intel Xeon).", "single points on a molecule, up to r²SCAN+rVV10, in VASP (70 atoms): 369 s on 32 vCPUs (AMD EPYC).", "single points on a molecule, up to PBE0, in VASP (70 atoms): 298 s on 32 vCPUs (AMD EPYC)."]}